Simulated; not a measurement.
{"formula": "ScCu2Si2", "space_group": "I4/mmm", "property": "orbital make-up of the electronic states", "method": {"name": "r²SCAN, with Löwdin's projections of the states", "program": "our DFT code", "known_error": "In our tests on 61 crystals, our DFT code and VASP agreed within 0.05 eV on a centre and 1 point on a share nine times in ten, but another choice of orbitals often changes a share by 10 to 60% of itself, and typically moves a centre by 0.1 eV, or by 0.3 for an early metal's d and 0.7 for a metal's p."}, "notes": ["Our DFT code projects the states on free atoms' orbitals, made orthogonal by Löwdin's method, and our own script averages over energy, so counts and shares are approximate.", "A shell's centre is the mean energy of the middle 80% of its filled states, over all its element's atoms, and its marks are the means around their 10% and 90% points. Its count includes its share of the bonds, so a formally empty shell has one too.", "Energies are from the Fermi level, and states are counted down to −12 eV, or −17 for Sc 3d and Si 3p. A shell may have gaps between its marks, so its centre is a mean and needn't be a level. Weight in a distant band can pull a mark far out, and the centre too.", "Densities of states are of both spins, and are converged to about 5%, except beside narrow peaks and in dips. Those at the Fermi level are averaged over about 0.1 eV, so beside a steep edge they take in its tail.", "The rest of the states lies in shells that aren't named, such as most elements' outer s, or in no orbital, as between the atoms. Most metals' empty p shells aren't projected on, so their neighbours' counts and shares take in part of that weight.", "The d shell of Sc is wide enough to take in part of the neighbours' states, so its weight in the filled states and at the Fermi level can be too high."], "values": {"filled_shells": {"Sc 3d": {"electrons_per_atom": 2.0, "centre_eV": -2.37, "lower_mark_eV": -7.0, "upper_mark_eV": -0.4}, "Cu 3d": {"electrons_per_atom": 9.7, "centre_eV": -4.11, "lower_mark_eV": -5.3, "upper_mark_eV": -2.7}, "Si 3p": {"electrons_per_atom": 3.4, "centre_eV": -3.98, "lower_mark_eV": -7.4, "upper_mark_eV": -1.1}}, "states_at_the_fermi_level_per_eV_per_atom": 0.2, "mean_states_per_eV_per_atom_in_ranges_from_the_fermi_level": {"−1.5 to 0 eV": 0.36, "−0.3 to 0 eV": 0.23, "0 to 0.3 eV": 0.21, "0 to 1.5 eV": 0.29}, "shares_at_the_fermi_level_percent": {"Sc 3d": 44, "Si 3p": 32, "Cu 3d": 12, "the rest": 12}, "states_at_the_fermi_level_per_eV_per_atom_of_its_element": {"Sc 3d": 0.45, "Cu 3d": 0.06, "Si 3p": 0.16}}, "structure": {"cell": {"a": 3.802, "c": 10.028}, "sites": [["Sc", "2a", 0, 0, 0], ["Cu", "4d", 0, 0.5, 0.25], ["Si", "4e", 0, 0, 0.3864]], "relaxed_in": "r²SCAN", "starting_structure": "a calculated one from the Materials Project"}, "ground_state": {"method": "r²SCAN", "program": "our DFT code", "energy_above_hull_meV_per_atom": 0, "magnetic_order": "none"}, "notes_on_the_results": {"notes": ["Within 1.5 eV of the Fermi level the density of states, per eV and atom and averaged over about 0.1 eV, is highest (0.60) at −1.45 eV. Within 1.5 eV of the Fermi level it is lowest (0.14) at +0.85 eV."]}, "run_times": {"this_property": ["Our DFT code, r²SCAN single point with density of states (5 atoms, 10×10×10 k-mesh, 19×19×19 k-mesh for the density of states): 18 s on 4 vCPUs (AMD EPYC)."]}}